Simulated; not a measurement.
{"formula": "ZrBr2Cl2", "space_group": "P2/c", "property": "effective masses", "method": {"name": "r²SCAN+rVV10 without spin–orbit coupling or phonons, as the bare bands' conductivity masses, averaged over each edge's carriers at 300 K", "program": "The DFT code and BoltzTraP2 26.3.1"}, "notes": ["A carrier's mass is the harmonic mean over directions.", "The distance to the next band is the least at one k-point, among the states within 0.1 eV of the edge.", "Coordinates of k are in the reciprocal axes of the conventional cell.", "The remaining notes are on the crystal's structure and ground state.", "The gap of a halide in r²SCAN+rVV10 is typically 25 to 35% too narrow, by our tests."], "caution": "Some of these results are doubtful; see the notes after them.", "structure": {"cell": {"a": 6.32, "b": 7.918, "c": 6.214, "beta": 104.38}, "sites": [["Zr", "2e", 0, 0.1555, 0.25], ["Br", "4g", 0.2635, 0.3573, 0.4759], ["Cl", "4g", 0.2255, 0.0998, 0.9794]], "relaxed_in": "r²SCAN+rVV10", "starting_structure": "a calculated one, made by putting other elements into a structure from the Materials Project or the Crystallography Open Database and relaxing it with the learned potential PET-OMat"}, "values": {"electron_mass_mₑ": 4.9, "electron_masses_by_direction_mₑ": {"at 6° from c": 3.5, "along b": 4.6, "at 6° from the normal to the bc plane": 9.2}, "electron_density_of_states_mass_mₑ": 8.8, "effective_density_of_conduction_states_at_300_K_per_cm3": 6.5e+20, "conduction_bottom_at": "zone-boundary point k = (0, 0.5, 0)", "distance_to_the_next_conduction_band_eV": 0.0, "hole_mass_mₑ": 2.8, "hole_masses_by_direction_mₑ": {"along [101]": 1.3, "along b": 4.1, "along [10−1]": 25}, "hole_density_of_states_mass_mₑ": 6.1, "effective_density_of_valence_states_at_300_K_per_cm3": 3.8e+20, "valence_top_at": "Γ", "distance_to_the_next_valence_band_eV": 0.0}, "ground_state": {"method": "r²SCAN+rVV10", "program": "dft", "energy_above_hull_meV_per_atom": 0, "magnetic_order": "none"}, "notes_on_the_results": {"notes": ["HSE06 puts the conduction bottom at Γ, so the electrons' masses may differ from these."], "on_the_method": {"known_error": "We have no test on bands as narrow as its electrons', whose masses depend strongly on the functional, and whose real carriers often hop as small polarons, while in our tests the holes' masses of nine semiconductors were 13% off HSE06's."}}, "run_times": {"this_property": ["r²SCAN+rVV10 single point with band energies, 5 runs (10 atoms, 36 k-points): from 4 s (bands at 63 k-points) to 16 s (bands at 320 k-points) on 16 vCPUs, summing to 50 s.", "r²SCAN+rVV10 single point with band energies (10 atoms, 36 k-points, bands at 1 k-point): 14 s on 4 vCPUs (Intel Xeon).", "BoltzTraP2, band interpolation and Boltzmann transport (10 atoms, 11 bands, 587 irreducible k-points): 6 s on 4 vCPUs (AMD EPYC).", "Together these used 15 vCPU-minutes."]}}